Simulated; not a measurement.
{"formula": "BaAg2ZrF8", "space_group": "P2/m", "property": "phonon spectrum", "method": {"name": "harmonic phonons by finite displacements in r²SCAN", "program": "Our DFT code for the forces and phonopy 4.13 for the interpolation, with our own scripts for the force constants and sums", "known_error": "In our tests of r²SCAN, 11 of 136 crystals with a measured structure had an imaginary mode, and in 7 crystals whose lowest mode was at 20i to 73i cm⁻¹, VASP's lay within 9 cm⁻¹ of it."}, "notes": ["The force constants are from frozen waves at 8 distinct wavevectors, on a superlattice that is at least 8 Å across.", "The LO–TO splitting is from Born charges and ε∞ found by perturbation theory in our DFT code with r²SCAN.", "The optical frequencies at Γ are without the shift of the longitudinal modes.", "The zone's boundary is listed only where a wave doubles the cell.", "The dispersion's lines are in the reciprocal axes of the conventional cell, and run from Γ up to the wave that doubles the primitive cell. A point with * is interpolated, which is least sure for the lowest branches, and can make a real mode imaginary. At ζ = 0 the longitudinal modes have their shift for that direction. On a superlattice under 10 Å across, a low mode with * can be off by half or more, as one was in our test of HfVGe.", "A negative frequency is an imaginary one.", "Wavevectors q are in the reciprocal axes of the conventional cell.", "The remaining notes are on the crystal's structure and ground state.", "r²SCAN puts Cu's and Ag's filled d levels too high, so such a compound's gap is typically 1 to 2 eV too narrow, and can close."], "caution": "Some of these results are doubtful; see the notes after them.", "values": {"has_imaginary_modes": true, "most_imaginary_frequency_cm-1": -105, "most_imaginary_at": "q = (0, 1/2, 0)", "highest_frequency_cm-1": 565, "optical_frequencies_at_gamma_cm-1": [-104, 45, 47, 59, 69, 77, 80, 100, 104, 111, 119, 137, 147, 160, 162, 183, 198, 211, 212, 218, 228, 236, 250, 265, 277, 281, 332, 412, 435, 448, 473, 497, 557], "highest_longitudinal_frequency_at_gamma_cm-1": 565, "frequencies_at_zone_boundary_cm-1": {"q = (0, 1/2, 0)": [-105, 25, 26, 37, 42, 58, 59, 67, 85, 89, 100, 112, 115, 121, 134, 149, 159, 168, 181, 192, 211, 212, 218, 235, 237, 263, 277, 279, 319, 332, 413, 434, 447, 473, 557, 565], "q = (0, 0, 1/2)": [-88, 26, 32, 46, 50, 51, 56, 64, 72, 88, 89, 111, 120, 129, 130, 133, 183, 185, 190, 204, 221, 222, 224, 248, 250, 256, 261, 280, 284, 307, 423, 440, 452, 466, 552, 556], "q = (0, 1/2, 1/2)": [-87, 28, 44, 48, 50, 51, 61, 74, 79, 90, 109, 113, 116, 124, 127, 141, 186, 187, 189, 204, 211, 225, 234, 236, 248, 257, 260, 281, 287, 305, 422, 438, 457, 483, 538, 556], "q = (1/2, 0, 1/2)": [-53, -21, 26, 30, 60, 64, 66, 70, 82, 87, 88, 93, 111, 136, 161, 168, 169, 172, 192, 199, 206, 220, 236, 237, 238, 258, 273, 275, 284, 303, 443, 450, 463, 467, 469, 562], "q = (1/2, 1/2, 0)": [-52, -30, 49, 50, 50, 57, 59, 64, 83, 84, 86, 94, 113, 135, 142, 147, 157, 172, 180, 197, 197, 201, 208, 252, 252, 265, 266, 282, 304, 312, 438, 438, 448, 486, 504, 563], "q = (1/2, 0, 0)": [-52, -32, 41, 49, 52, 59, 62, 72, 72, 73, 74, 89, 94, 136, 148, 159, 162, 172, 183, 187, 196, 214, 222, 238, 253, 254, 270, 291, 307, 310, 438, 439, 451, 473, 508, 563], "q = (1/2, 1/2, 1/2)": [-51, 15, 19, 42, 61, 66, 72, 75, 87, 90, 96, 103, 108, 134, 141, 153, 167, 180, 188, 205, 208, 224, 234, 246, 248, 260, 261, 268, 272, 311, 442, 449, 464, 469, 473, 562]}, "dispersion_cm-1": {"(ζ, 0, 0)": {"ζ = 0": [-84, 0, 0, 0, 45, 56, 66, 69, 80, 83, 100, 104, 111, 119, 137, 147, 160, 163, 188, 198, 211, 218, 228, 233, 250, 265, 277, 281, 281, 332, 435, 448, 448, 497, 511, 557], "ζ = 1/4*": [-64, 24, 30, 41, 45, 64, 66, 77, 77, 81, 83, 104, 110, 115, 144, 147, 160, 167, 171, 187, 198, 215, 234, 236, 258, 263, 267, 280, 303, 322, 436, 438, 454, 486, 508, 561], "ζ = 1/2": [-52, -32, 41, 49, 52, 59, 62, 72, 72, 73, 74, 89, 94, 136, 148, 159, 162, 172, 183, 187, 196, 214, 222, 238, 253, 254, 270, 291, 307, 310, 438, 439, 451, 473, 508, 563]}, "(0, ζ, 0)": {"ζ = 0": [-104, 0, 0, 0, 45, 47, 59, 69, 77, 80, 100, 104, 111, 119, 143, 160, 162, 167, 183, 198, 211, 212, 218, 233, 236, 264, 277, 281, 317, 332, 412, 435, 448, 473, 557, 565], "ζ = 1/4*": [-104, 13, 19, 37, 46, 51, 58, 63, 82, 86, 101, 102, 116, 118, 141, 156, 158, 168, 182, 195, 211, 213, 218, 235, 235, 263, 277, 280, 318, 332, 413, 434, 447, 473, 557, 565], "ζ = 1/2": [-105, 25, 26, 37, 42, 58, 59, 67, 85, 89, 100, 112, 115, 121, 134, 149, 159, 168, 181, 192, 211, 212, 218, 235, 237, 263, 277, 279, 319, 332, 413, 434, 447, 473, 557, 565]}, "(0, 0, ζ)": {"ζ = 0": [-102, 0, 0, 0, 45, 52, 63, 69, 78, 80, 100, 104, 113, 119, 137, 147, 160, 169, 198, 208, 211, 217, 218, 228, 250, 263, 265, 277, 281, 332, 416, 435, 448, 497, 547, 557], "ζ = 1/4*": [-95, 19, 20, 45, 49, 52, 61, 63, 71, 77, 100, 110, 115, 123, 133, 140, 172, 179, 196, 205, 215, 219, 226, 226, 253, 261, 263, 278, 281, 323, 419, 440, 444, 484, 550, 556], "ζ = 1/2": [-88, 26, 32, 46, 50, 51, 56, 64, 72, 88, 89, 111, 120, 129, 130, 133, 183, 185, 190, 204, 221, 222, 224, 248, 250, 256, 261, 280, 284, 307, 423, 440, 452, 466, 552, 556]}}, "density_of_states": {"bin_width_cm-1": 40, "percent_of_modes": [5, 17, 12, 8, 10, 10, 11, 6, 1, 0, 4, 6, 3, 2, 2], "percent_imaginary": 3.2}, "mean_frequency_cm-1": null, "zero_point_energy_meV_per_atom": null, "vibrational_entropy_J_per_K_mol_atoms": null, "isochoric_heat_capacity_J_per_K_mol_atoms": null}, "structure": {"cell": {"a": 4.416, "b": 7.892, "c": 5.602, "beta": 95.54}, "sites": [["Ag", "2i", 0, 0.247, 0], ["Ba", "1g", 0.5, 0, 0.5], ["Zr", "1h", 0.5, 0.5, 0.5], ["F", "2m", 0.0205, 0, 0.7549], ["F", "2n", 0.1058, 0.5, 0.284], ["F", "4o", 0.399, 0.3045, 0.7149]], "relaxed_in": "r²SCAN", "starting_structure": "a calculated one from the Alexandria database"}, "ground_state": {"method": "r²SCAN", "program": "our DFT code", "energy_above_hull_meV_per_atom": 98, "magnetic_order": "none"}, "notes_on_the_results": {"notes": ["There are imaginary modes at 8 of the 8 wavevectors that were calculated. The lowest calculated mode is 105i cm⁻¹ at q = (0, 1/2, 0). It has 79% of its kinetic energy on F and 21% on Zr. F moves furthest. So the crystal would distort at 0 K, unless zero-point motion prevents it. Heat can make such a structure stable, which harmonic phonons can't show.", "The sums over the modes don't count as values, since they need every mode to be real. With every imaginary mode, which is 3.2% of all, taken as a real one of the same size, the sums over the zone give a mean frequency of 207 cm⁻¹, a zero-point energy of 38.6 meV per atom, and at 298 K an entropy of 33.4 and a heat capacity of 22.3 J/(K·mol of atoms). The lowest gap in the spectrum runs from 332 to 412 cm⁻¹."]}, "run_times": {"this_property": ["Our DFT code, r²SCAN single point, 27 runs (12 atoms, 96 k-points): 22 to 39 s each on 4 vCPUs (Intel Xeon), summing to 14 min.", "Our DFT code, r²SCAN single point, 77 runs (24 atoms, 48 k-points): 7 to 47 s each on 16 vCPUs, summing to 20 min.", "Our DFT code, r²SCAN DFPT permittivity and Born charges with their ground state (12 atoms, 84 k-points, further k-points of its own for the field's response): 11 s on 16 vCPUs (AMD EPYC).", "phonopy, phonon spectrum and thermal properties from given force constants (12 atoms): 4 s on 4 vCPUs (AMD EPYC).", "phonopy, phonon density of states from given force constants (12 atoms): 3 s on 4 vCPUs (AMD EPYC).", "phonopy, phonon dispersion from given force constants (12 atoms): 2 s on 4 vCPUs (AMD EPYC).", "Together these used 6.5 vCPU-hours."]}}